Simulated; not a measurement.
{"formula": "LaYF6", "space_group": "P4_2/m", "property": "infrared spectrum", "method": {"name": "r²SCAN, from the harmonic vibrations at Γ and the Born charges", "program": "dft", "known_error": "In our tests of r²SCAN on 200 measured infrared and Raman lines of 41 crystals, half of the frequencies were within 1.6% and nine in ten within 7%, soft ones worst, but no intensity was compared with a measurement."}, "notes": ["By symmetry, the optical modes are 5Ag + 6Bg + 5Eg, seen in Raman spectra alone; 5Au + 7Eu, seen in infrared spectra alone; and 5Bu, seen in neither.", "Only a few kinds of bond are examined in naming a mode's motion, so it may also stretch others.", "The lines are at their harmonic, transverse frequencies. Stability away from Γ wasn't calculated. Intensities are areas, averaged over directions and for a mole of the formula as it's written. A relative one has the largest as 100, and is null where symmetry forbids the line. Brackets give the direction of the field that is absorbed. Only the main shares of the kinetic energy are given.", "The remaining notes are on the crystal's structure and ground state.", "The gap of a halide in r²SCAN is typically 25 to 35% too narrow, by our tests."], "caution": "Some of these results are doubtful; see the notes after them.", "structure": {"cell": {"a": 5.408, "c": 7.967}, "sites": [["La", "2a", 0, 0, 0], ["Y", "2f", 0.5, 0.5, 0.25], ["F", "4j", 0.3035, 0.3569, 0], ["F", "8k", 0.1773, 0.2735, 0.3122]], "relaxed_in": "r²SCAN", "starting_structure": "a calculated one from the Alexandria database"}, "values": {"infrared_active_lines": 12, "strongest_line_cm-1": 400, "its_intensity_km_per_mol": 1058, "total_intensity_km_per_mol": 2753, "highest_polar_longitudinal_frequency_cm-1": 540, "lines": [{"frequency_cm-1": 10, "symmetry": "Au (∥ c)", "relative_intensity": 28, "raman_active": false, "kinetic_energy": "F 70%, La 30%"}, {"frequency_cm-1": 23, "symmetry": "Eu (⊥ c)", "relative_intensity": 15, "raman_active": false, "kinetic_energy": "La 61%, F 38%"}, {"frequency_cm-1": 43, "symmetry": "Eg", "relative_intensity": null, "raman_active": true, "kinetic_energy": "F 92%"}, {"frequency_cm-1": 78, "symmetry": "Bu", "relative_intensity": null, "raman_active": false, "kinetic_energy": "F 63%, La 37%"}, {"frequency_cm-1": 110, "symmetry": "Ag", "relative_intensity": null, "raman_active": true, "kinetic_energy": "F 100%"}, {"frequency_cm-1": 111, "symmetry": "Eu (⊥ c)", "relative_intensity": 1, "raman_active": false, "kinetic_energy": "F 53%, La 45%"}, {"frequency_cm-1": 129, "symmetry": "Bg", "relative_intensity": null, "raman_active": true, "kinetic_energy": "F 91%"}, {"frequency_cm-1": 133, "symmetry": "Au (∥ c)", "relative_intensity": 6, "raman_active": false, "kinetic_energy": "Y 67%, La 21%"}, {"frequency_cm-1": 134, "symmetry": "Bu", "relative_intensity": null, "raman_active": false, "kinetic_energy": "F 80%, La 20%"}, {"frequency_cm-1": 151, "symmetry": "Eu (⊥ c)", "relative_intensity": 12, "raman_active": false, "kinetic_energy": "F 79%"}, {"frequency_cm-1": 169, "symmetry": "Eg", "relative_intensity": null, "raman_active": true, "kinetic_energy": "Y 55%, F 45%"}, {"frequency_cm-1": 180, "symmetry": "Bg", "relative_intensity": null, "raman_active": true, "kinetic_energy": "F 77%, Y 23%"}, {"frequency_cm-1": 187, "symmetry": "Eu (⊥ c)", "relative_intensity": 31, "raman_active": false, "kinetic_energy": "F 83%, La 16%", "motion": "stretches La–F"}, {"frequency_cm-1": 192, "symmetry": "Ag", "relative_intensity": null, "raman_active": true, "kinetic_energy": "F 100%"}, {"frequency_cm-1": 211, "symmetry": "Eg", "relative_intensity": null, "raman_active": true, "kinetic_energy": "F 79%, Y 21%"}, {"frequency_cm-1": 237, "symmetry": "Ag", "relative_intensity": null, "raman_active": true, "kinetic_energy": "F 100%"}, {"frequency_cm-1": 239, "symmetry": "Bg", "relative_intensity": null, "raman_active": true, "kinetic_energy": "Y 62%, F 38%"}, {"frequency_cm-1": 239, "symmetry": "Eu (⊥ c)", "relative_intensity": 13, "raman_active": false, "kinetic_energy": "F 73%, Y 24%"}, {"frequency_cm-1": 239, "symmetry": "Bu", "relative_intensity": null, "raman_active": false, "kinetic_energy": "F 67%, La 33%"}, {"frequency_cm-1": 249, "symmetry": "Au (∥ c)", "relative_intensity": 6, "raman_active": false, "kinetic_energy": "F 95%"}, {"frequency_cm-1": 280, "symmetry": "Bg", "relative_intensity": null, "raman_active": true, "kinetic_energy": "F 100%"}, {"frequency_cm-1": 291, "symmetry": "Eu (⊥ c)", "relative_intensity": 6, "raman_active": false, "kinetic_energy": "F 51%, Y 32%, La 17%"}, {"frequency_cm-1": 304, "symmetry": "Au (∥ c)", "relative_intensity": 23, "raman_active": false, "kinetic_energy": "F 93%", "motion": "stretches Y–F"}, {"frequency_cm-1": 312, "symmetry": "Eg", "relative_intensity": null, "raman_active": true, "kinetic_energy": "F 91%", "motion": "stretches Y–F"}, {"frequency_cm-1": 316, "symmetry": "Bg", "relative_intensity": null, "raman_active": true, "kinetic_energy": "F 97%", "motion": "stretches La–F"}, {"frequency_cm-1": 317, "symmetry": "Bu", "relative_intensity": null, "raman_active": false, "kinetic_energy": "F 94%", "motion": "stretches Y–F"}, {"frequency_cm-1": 350, "symmetry": "Ag", "relative_intensity": null, "raman_active": true, "kinetic_energy": "F 100%", "motion": "stretches La–F"}, {"frequency_cm-1": 400, "symmetry": "Eu (⊥ c)", "relative_intensity": 100, "raman_active": false, "kinetic_energy": "F 89%", "motion": "stretches Y–F and La–F"}, {"frequency_cm-1": 406, "symmetry": "Au (∥ c)", "relative_intensity": 18, "raman_active": false, "kinetic_energy": "F 96%", "motion": "stretches La–F and Y–F"}, {"frequency_cm-1": 418, "symmetry": "Eg", "relative_intensity": null, "raman_active": true, "kinetic_energy": "F 93%", "motion": "stretches Y–F and La–F"}, {"frequency_cm-1": 497, "symmetry": "Bg", "relative_intensity": null, "raman_active": true, "kinetic_energy": "F 96%", "motion": "stretches La–F and Y–F"}, {"frequency_cm-1": 505, "symmetry": "Bu", "relative_intensity": null, "raman_active": false, "kinetic_energy": "F 95%", "motion": "stretches Y–F and La–F"}, {"frequency_cm-1": 528, "symmetry": "Ag", "relative_intensity": null, "raman_active": true, "kinetic_energy": "F 100%", "motion": "stretches La–F and Y–F"}]}, "ground_state": {"method": "r²SCAN", "program": "dft", "energy_above_hull_meV_per_atom": 92, "magnetic_order": "none"}, "notes_on_the_results": {"notes": ["The Born charges, as means over directions and each element's atoms, are 4.04 for La, 3.82 for Y and −1.31 for F. A line's dipole needn't follow from the mean Born charges, since their principal values run from −2.29 to −0.71 for F.", "The polar mode at 10 cm⁻¹ is so soft that a small error in the forces would move it far.", "The lowest vibration at Γ, at 10 cm⁻¹, is too near zero to tell whether the crystal would distort."]}, "run_times": {"this_property": ["r²SCAN DFPT Γ-point phonons, permittivity and Born charges with their ground state (16 atoms, 36 k-points, further k-points of its own for the field's response): 33 s on 16 vCPUs (Intel Xeon)."]}}